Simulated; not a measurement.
{"material": "amorphous SiO₂/largely crystalline HfO₂ with an oxide layer of 75% Al and 25% Ga", "family": "dipole layers between amorphous silica and largely crystalline hafnia", "design": {"dopant": "Ga", "codopant": "Al", "share": 75}, "added_cations_1e14_per_cm2": {"Al": 5.44, "Ga": 1.81}, "method": "Learned potentials made this structure. NEP89 quenched the two films, and PET-MAD relaxed them, and then, with every mass set to 25 u, melted the middle of the stack at 5000 K, held it at 3200 K for 4.5 ps, cooled it to 1400 K in 9 ps and then to 100 K, and relaxed it. r²SCAN at 500 eV (PAW, Γ point, dipole correction) then relaxed it for up to 12 steps, towards 0.12 eV/Å. Atoms tagged 0 stayed where the potentials put them, and those tagged 2 moved as one body. The undoped stacks' and crystalline oxides' values were calculated beforehand in the DFT code, with the same PAW files. A threshold shift is the vacuum step of a blank, which is the same stack with a layer of HfO₂, less this stack's.", "check_against_measurements": "This method missed its check: for six elements, differences between mean shifts were 0.32 V off, where 0.25 was allowed and predicting no change gives 0.44. That supports a large change's direction, and not its size. The other quantities are unchecked. Measured with Al alone, in other stacks: +40 mV for each 10¹⁴/cm² (Suarez-Segovia et al., IEEE Electron Device Letters), and +0.12 V for 0.56 nm of its oxide (Zheng et al., IEEE Transactions on Electron Devices, 2022). No measured shift was compared for Ga.", "limits": "There is no silicon channel, gate metal or fixed charge, and the layer was put at the interface by hand. The potentials have no explicit long-range electrostatics. PET-MAD's energies favour large dipoles more than r²SCAN's do, so it probably exaggerates differences between layers. The slab's free faces can set its gap. The melt's height is fixed by an assumed volume for each oxide, which the added thickness mostly repeats.", "note": "This is one small glass. Its step scatters from glass to glass by 0.6 to 1.2 V, depending on the layer, so only the mean of many is a prediction. A state's shares are as the DFT code divides it among the atoms, and another division would give other shares.", "zero_of_the_shifts": "The blank only adds HfO₂ to HfO₂, which should shift nothing, yet its vacuum step lies 0.26 ± 0.05 V from that of the stack with no layer, for an unknown cause. So the zero of these shifts is unsure by about that much, and those from the blank were mostly more negative than the measured ones.", "threshold_shift_of_all_cells_V": {"mean": 0.193, "standard_error": 0.076, "cells": 128, "mean_from_the_stack_with_no_layer": 0.458}, "r2SCAN": {"vacuum_step_hafnia_less_silica_eV": -1.847, "slab_gap_eV": 4.303, "highest_filled_state_shares": {"O": 0.95, "Si": 0.02, "Hf": 0.0, "Ga": 0.01, "Al": 0.01}, "lowest_empty_state_shares": {"O": 0.41, "Si": 0.0, "Hf": 0.57, "Ga": 0.0, "Al": 0.01}, "threshold_shift_V": 0.145, "largest_force_left_eV_per_angstrom": 0.086, "dopants": {"Al": {"effective_coordination_number": 4.22, "oxygen_bond_angstrom": 1.8, "share_of_its_oxygens_on_Si": 0.26, "share_of_its_oxygens_on_Hf": 0.74}, "Ga": {"effective_coordination_number": 3.39, "oxygen_bond_angstrom": 1.839, "share_of_its_oxygens_on_Si": 0.29, "share_of_its_oxygens_on_Hf": 0.71}}, "Si_O_Si_bridges": 39, "oxygens_on_one_Si": 17, "O_O_bonds": 0}, "structure_from_the_learned_potentials": {"cell_angstrom": [10.5, 10.5, 28.0], "elements": "O O O O O Si Si Si Si O Si Si O O O O O O O O Si Si O O Si Si O O O O Si O O Si Si O O Si O O Si Si Si Si O Si O O O O O O Si Si O O O Si O O O O O Si O O O O O Si O O Hf O Hf Hf Hf Hf O O O O O O O O O O O Hf O O O O O O O O O O O O O O Hf Hf Hf O O O O O Hf Hf Hf O O O O O Hf Hf Hf Hf Hf Hf O Hf O Hf Hf O O O O O Hf Hf O O Hf O O O O O Ga O O Al Ga Al Al O O Al O O Al O O O Al O", "tags": "01101001111001001110010101100011110000111111101110000111000000000011100122111121112121122122212112121221121221212121121212212222112211112122211211111111111111111111", "positions_angstrom": [[1.5, 6.109, 8.418], [10.483, 1.929, 11.356], [0.335, 9.93, 11.354], [9.453, 1.032, 5.091], [6.017, 8.869, 17.788], [4.208, 8.184, 6.096], [9.647, 2.476, 5.886], [0.619, 8.368, 11.405], [8.486, 8.149, 15.98], [4.035, 10.016, 10.761], [8.552, 4.426, 9.209], [3.072, 6.487, 8.284], [7.533, 4.379, 7.787], [8.719, 4.336, 13.041], [8.498, 3.562, 5.472], [2.8, 2.696, 7.41], [1.79, 1.682, 9.427], [1.663, 3.852, 10.815], [4.523, 7.729, 12.077], [9.347, 2.106, 7.449], [7.524, 4.675, 6.201], [0.71, 2.737, 10.147], [7.769, 8.031, 7.529], [2.88, 5.562, 12.144], [6.704, 9.218, 7.559], [0.042, 6.73, 8.741], [5.806, 0.76, 13.46], [3.265, 4.152, 5.325], [8.193, 6.123, 5.816], [9.105, 8.671, 5.289], [2.429, 3.966, 12.25], [6.212, 5.229, 12.932], [9.199, 0.499, 9.582], [7.311, 4.271, 12.185], [9.963, 10.041, 5.602], [0.976, 9.902, 5.083], [5.645, 8.907, 6.374], [2.952, 1.328, 8.274], [6.28, 0.778, 10.477], [3.763, 3.054, 12.381], [0.244, 6.801, 18.24], [3.654, 9.127, 12.016], [9.68, 0.545, 11.139], [3.419, 6.784, 11.329], [9.289, 5.849, 9.162], [2.338, 2.895, 5.853], [8.448, 0.414, 12.139], [3.69, 6.585, 9.781], [2.363, 5.262, 16.818], [3.351, 7.867, 7.449], [0.69, 3.065, 5.721], [9.98, 10.101, 7.224], [4.397, 5.188, 5.964], [5.215, 10.43, 9.708], [5.865, 9.148, 8.959], [9.752, 7.446, 15.347], [5.934, 4.643, 5.761], [2.359, 10.478, 5.698], [3.961, 5.355, 7.532], [3.424, 9.337, 5.276], [2.252, 0.192, 7.33], [2.692, 1.472, 5.103], [4.458, 0.77, 8.538], [8.807, 7.499, 6.422], [10.143, 7.243, 7.286], [4.354, 6.725, 5.349], [0.219, 7.744, 9.987], [9.91, 3.46, 9.405], [7.635, 4.476, 10.558], [9.003, 0.622, 8.006], [7.481, 0.161, 7.576], [0.16, 7.77, 12.788], [4.027, 5.032, 22.489], [5.177, 3.281, 22.913], [7.783, 8.464, 18.779], [5.873, 3.284, 17.149], [2.858, 8.637, 18.669], [0.412, 10.157, 17.134], [10.427, 3.29, 22.917], [2.479, 10.301, 17.13], [4.488, 1.89, 17.902], [2.096, 3.341, 19.286], [2.735, 3.288, 22.864], [0.895, 9.726, 15.21], [5.498, 5.032, 21.099], [9.433, 3.313, 18.812], [9.375, 7.107, 19.074], [5.496, 8.534, 21.097], [10.424, 10.29, 22.912], [2.058, 3.453, 15.313], [7.982, 10.288, 22.863], [8.024, 8.538, 20.905], [5.498, 1.535, 21.094], [10.407, 3.453, 15.653], [2.732, 10.285, 22.86], [7.195, 10.378, 19.321], [4.826, 4.804, 17.899], [2.776, 1.54, 20.905], [3.102, 1.828, 14.902], [2.774, 8.539, 20.9], [0.906, 8.154, 17.576], [5.174, 10.284, 22.91], [5.172, 6.782, 22.912], [6.798, 1.253, 17.161], [5.486, 6.934, 17.456], [1.362, 10.29, 21.387], [3.126, 9.553, 15.364], [8.025, 5.036, 20.908], [10.423, 6.787, 22.913], [1.338, 10.315, 19.218], [7.98, 6.791, 22.863], [4.092, 10.179, 19.012], [6.616, 3.284, 21.388], [8.097, 1.657, 18.816], [1.366, 3.291, 21.389], [4.026, 6.961, 18.961], [6.805, 6.656, 19.211], [8.027, 1.54, 20.906], [5.524, 3.303, 15.093], [7.984, 3.288, 22.864], [3.017, 5.102, 18.755], [4.025, 8.533, 22.486], [9.275, 8.537, 22.491], [8.402, 5.111, 18.635], [6.612, 6.784, 21.388], [9.278, 5.037, 22.492], [2.731, 6.789, 22.856], [4.03, 1.534, 22.488], [1.526, 6.593, 19.262], [6.886, 0.431, 15.15], [6.613, 10.286, 21.387], [0.247, 8.539, 21.101], [4.962, 10.376, 15.933], [6.83, 3.191, 19.186], [1.541, 2.241, 17.128], [7.608, 7.133, 16.902], [9.279, 1.539, 22.492], [2.722, 1.436, 18.691], [0.248, 1.543, 21.101], [2.776, 5.034, 20.903], [1.361, 6.788, 21.384], [9.664, 1.226, 17.525], [8.256, 1.756, 14.786], [0.246, 5.038, 21.099], [1.37, 3.686, 13.451], [10.242, 5.392, 17.637], [9.161, 3.233, 14.345], [3.345, 9.859, 13.368], [3.661, 7.973, 16.744], [3.213, 6.362, 15.609], [4.527, 2.141, 13.766], [10.408, 2.908, 17.36], [6.876, 1.156, 12.024], [7.655, 9.138, 15.018], [7.504, 4.412, 17.022], [0.589, 8.074, 14.441], [6.694, 2.815, 12.307], [3.429, 4.846, 14.587], [5.232, 4.959, 14.35], [2.32, 8.165, 11.428], [2.285, 7.595, 14.72], [9.003, 9.193, 17.231], [5.319, 0.114, 17.74], [5.114, 6.3, 15.55]]}, "structure_after_r2SCAN": {"cell_angstrom": [10.5, 10.5, 28.0], "elements": "O O O O O Si Si Si Si O Si Si O O O O O O O O Si Si O O Si Si O O O O Si O O Si Si O O Si O O Si Si Si Si O Si O O O O O O Si Si O O O Si O O O O O Si O O O O O Si O O Hf O Hf Hf Hf Hf O O O O O O O O O O O Hf O O O O O O O O O O O O O O Hf Hf Hf O O O O O Hf Hf Hf O O O O O Hf Hf Hf Hf Hf Hf O Hf O Hf Hf O O O O O Hf Hf O O Hf O O O O O Ga O O Al Ga Al Al O O Al O O Al O O O Al O", "tags": "01101001111001001110010101100011110000111111101110000111000000000011100122111121112121122122212112121221121221212121121212212222112211112122211211111111111111111111", "positions_angstrom": [[1.5, 6.109, 8.418], [10.501, 1.955, 11.336], [0.438, 9.955, 11.34], [9.453, 1.032, 5.091], [6.224, 8.787, 17.67], [4.208, 8.184, 6.096], [9.647, 2.476, 5.886], [0.695, 8.387, 11.351], [8.666, 8.04, 15.857], [4.121, 10.054, 10.761], [8.589, 4.419, 9.17], [3.072, 6.487, 8.284], [7.533, 4.379, 7.787], [8.801, 4.297, 12.995], [8.498, 3.562, 5.472], [2.8, 2.696, 7.41], [1.794, 1.658, 9.425], [1.728, 3.853, 10.752], [4.592, 7.729, 12.043], [9.347, 2.106, 7.449], [7.524, 4.675, 6.201], [0.74, 2.748, 10.119], [7.769, 8.031, 7.529], [2.958, 5.549, 12.098], [6.704, 9.218, 7.559], [0.048, 6.74, 8.735], [5.914, 0.679, 13.363], [3.265, 4.152, 5.325], [8.193, 6.123, 5.816], [9.105, 8.671, 5.289], [2.534, 3.943, 12.164], [6.301, 5.219, 12.831], [9.246, 0.491, 9.573], [7.396, 4.23, 12.137], [9.963, 10.041, 5.602], [0.976, 9.902, 5.083], [5.645, 8.907, 6.374], [2.952, 1.328, 8.274], [6.361, 0.822, 10.393], [3.869, 3.027, 12.259], [0.447, 6.711, 18.119], [3.73, 9.127, 11.972], [9.756, 0.539, 11.115], [3.487, 6.783, 11.302], [9.302, 5.858, 9.178], [2.338, 2.895, 5.853], [8.519, 0.359, 12.102], [3.736, 6.585, 9.756], [2.549, 5.218, 16.734], [3.351, 7.867, 7.449], [0.69, 3.065, 5.721], [9.98, 10.101, 7.224], [4.397, 5.188, 5.964], [5.266, 10.459, 9.68], [5.881, 9.145, 8.963], [9.94, 7.321, 15.259], [5.934, 4.643, 5.761], [2.359, 10.478, 5.698], [3.961, 5.355, 7.532], [3.424, 9.337, 5.276], [2.252, 0.192, 7.33], [2.692, 1.472, 5.103], [4.458, 0.77, 8.538], [8.807, 7.499, 6.422], [10.143, 7.243, 7.286], [4.354, 6.725, 5.349], [0.244, 7.789, 9.946], [9.966, 3.478, 9.357], [7.683, 4.397, 10.516], [9.003, 0.622, 8.006], [7.481, 0.161, 7.576], [0.263, 7.736, 12.715], [4.261, 4.949, 22.368], [5.411, 3.198, 22.793], [7.987, 8.38, 18.66], [6.064, 3.202, 17.012], [3.05, 8.548, 18.565], [0.588, 10.065, 17.024], [10.66, 3.208, 22.797], [2.647, 10.25, 17.005], [4.686, 1.807, 17.777], [2.311, 3.262, 19.172], [2.968, 3.206, 22.744], [1.035, 9.634, 15.118], [5.731, 4.95, 20.979], [9.622, 3.23, 18.702], [9.584, 7.029, 18.955], [5.73, 8.451, 20.976], [10.657, 10.207, 22.792], [2.205, 3.396, 15.215], [8.215, 10.205, 22.742], [8.257, 8.455, 20.785], [5.732, 1.453, 20.974], [10.55, 3.35, 15.559], [2.966, 10.203, 22.739], [7.403, 10.291, 19.204], [5.028, 4.717, 17.774], [3.01, 1.458, 20.784], [3.292, 1.815, 14.807], [3.008, 8.457, 20.78], [1.104, 8.074, 17.472], [5.408, 10.202, 22.789], [5.405, 6.7, 22.792], [6.987, 1.152, 17.028], [5.677, 6.859, 17.346], [1.596, 10.208, 21.266], [3.3, 9.484, 15.284], [8.259, 4.954, 20.787], [10.656, 6.704, 22.793], [1.551, 10.232, 19.108], [8.214, 6.708, 22.742], [4.29, 10.085, 18.868], [6.849, 3.202, 21.267], [8.279, 1.578, 18.695], [1.599, 3.208, 21.268], [4.23, 6.88, 18.858], [7.014, 6.567, 19.089], [8.26, 1.457, 20.786], [5.691, 3.267, 14.983], [8.218, 3.205, 22.744], [3.228, 5.022, 18.64], [4.258, 8.451, 22.365], [9.509, 8.454, 22.37], [8.597, 5.028, 18.505], [6.845, 6.701, 21.268], [9.512, 4.954, 22.371], [2.964, 6.706, 22.735], [4.264, 1.451, 22.368], [1.728, 6.509, 19.146], [7.045, 0.32, 15.016], [6.847, 10.203, 21.267], [0.48, 8.457, 20.98], [5.14, 10.277, 15.824], [7.028, 3.113, 19.066], [1.725, 2.184, 17.024], [7.795, 7.026, 16.791], [9.512, 1.457, 22.371], [2.925, 1.36, 18.562], [0.482, 1.46, 20.981], [3.01, 4.952, 20.782], [1.594, 6.706, 21.264], [9.85, 1.131, 17.434], [8.39, 1.677, 14.677], [0.48, 4.956, 20.978], [1.494, 3.643, 13.374], [10.441, 5.3, 17.527], [9.266, 3.186, 14.284], [3.409, 9.865, 13.312], [3.841, 7.899, 16.646], [3.379, 6.306, 15.518], [4.683, 2.114, 13.628], [10.586, 2.811, 17.258], [6.972, 1.128, 11.949], [7.832, 9.027, 14.894], [7.724, 4.288, 16.887], [0.755, 7.992, 14.355], [6.768, 2.775, 12.308], [3.578, 4.79, 14.498], [5.364, 4.912, 14.256], [2.399, 8.175, 11.37], [2.454, 7.527, 14.616], [9.185, 9.092, 17.102], [5.524, 0.02, 17.615], [5.276, 6.246, 15.445]]}, "run_times": ["melt and quench of 2 cells with the learned potential PET-MAD, 64 runs (164 atoms): 2,020 to 6,448 s each on 4 vCPUs (AMD EPYC, Intel Xeon).", "r²SCAN relaxation, 128 runs (164 atoms): 102 to 666 s each on 16 vCPUs (AMD EPYC, Intel Xeon).", "HSE06 single point, 4 runs (164 atoms): 408 to 1,128 s each on 16 vCPUs (AMD EPYC, Intel Xeon)."]}